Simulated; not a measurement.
{"formula": "V(OH)F", "space_group": "P2_12_12_1", "property": "magnetic ground state among collinear orders", "method": {"name": "r²SCAN+U (U = 1 eV on V)", "program": "dft", "known_error": "On oxides and halides with a U in our tests, it told rightly whether a magnet has a net moment or is an antiferromagnet in 158 of 184, missed measured ordered moments by 0.3 μB on average, and gave an order to 10 of 11 that really have none. Its competing phases and elements may have used any of our builds. Put on one zero, their energies agreed within 0.13 meV per atom in nine of ten, but about one magnetic run in fifty ended in another state."}, "notes": ["The moments are spins alone, and a site's is that within a sphere whose radius is about 0.4 of its atom's shortest bond.", "In our tests on oxides, the gap in r²SCAN with a U missed measured ones by 0.5 eV on average, and was about as often too wide as too narrow."], "caution": "Some of these results are doubtful; see the notes after them.", "structure": {"cell": {"a": 4.691, "b": 5.214, "c": 6.239}, "sites": [["V", "4a", 0.2455, 0.0049, 0.1252], ["O", "4a", 0.016, 0.3557, 0.1236], ["H", "4a", 0.1788, 0.4706, 0.1219], ["F", "4a", 0.0012, 0.3375, 0.6255]], "relaxed_in": "r²SCAN+U (U = 1 eV on V)", "starting_structure": "a calculated one from the Open Quantum Materials Database"}, "values": {"magnetic_order": "antiferromagnetic", "kind_of_order_is_decided_in_this_method": true, "net_moment_μB_per_formula_unit": 0.0, "site_moments_μB": {"V": [2.28, -2.28]}, "list_of_orders": [{"order": "the ground state's order (spins opposed in all of the V–V pairs at 3.21 Å, all at 4.63 Å and all at 5.17 Å)", "energy_meV_per_magnetic_atom": -16.0}, {"order": "spins opposed in all of the V–V pairs at 3.21 Å, all at 4.63 Å and none at 5.17 Å", "energy_meV_per_magnetic_atom": -15.8}, {"order": "spins opposed in all of the V–V pairs at 3.21 Å, none at 4.63 Å and none at 5.17 Å", "energy_meV_per_magnetic_atom": -15.6}, {"order": "spins opposed in all of the V–V pairs at 3.21 Å, none at 4.63 Å and all at 5.17 Å", "energy_meV_per_magnetic_atom": -15.6}, {"order": "parallel spins", "energy_meV_per_magnetic_atom": 0}]}, "ground_state": {"method": "r²SCAN+U", "program": "dft", "energy_above_hull_meV_per_atom": 32}, "notes_on_the_results": {"notes": ["By their coarse meshes of k-points, the list's energies can be several meV off.", "Spins are opposed in all of the V–V pairs at 3.12 Å and in half at 3.81 Å. The spins form (112) layers 1.2 Å apart, two up and two down.", "This is the lowest state found from 15 collinear starts. The list's distances and energies, per V, are from rougher runs with fewer k-points, on the structure relaxed from parallel spins. With the two compared states relaxed and with the full k-points, this state lies 25 meV per V below parallel spins. The list leaves out further states, from −8.0 up."]}}